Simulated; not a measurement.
{"series": "Binding of L, with a charge of −1, to give Mn(III) with 3 × L, at a net charge of 0", "what_changes": "the ligand L", "about": "These values are gathered from the members' own records, and the series may have further members that aren't given here. A pair of members is compared in the methods that have both. The methods disagree on it if two put it in opposite orders, each by more than any stated margin, and it's otherwise too close to tell if one is within that margin. Signs are counted likewise. A percentage is null where the mean size is within the margin. Agreement between methods doesn't show that they're right.", "quantities": [{"quantity": "log₁₀ K of binding, with 12 outer waters", "methods_and_checks": ["Single points in def2-TZVPD and SMD water, with any CCSD(T) in a local approximation (DLPNO) and near its basis limit, on B3LYP-D4's structures and vibrations of the lowest forms that a learned potential proposed, at 25 °C. Any CCSD(T) has ωB97M-V's outer waters. All methods share their arrangements, which scatter by about 6 kJ/mol a solute, so small differences between members may be chance. Against 553 binding constants that were measured, or follow from measured constants, ωB97M-V's values with 12 outer waters were 2.5 powers of ten off on average (50% of their mean size), with a mean error of +1.8. The other methods' average misses were: PBE0-D3(BJ) 3.3, r²SCAN-D4 2.9, CCSD(T) 2.5 (on 131). Between like-charged cases that differ only in the ion or the ligand, the 2741 changes were off by 67% of their measured mean size, and 92% of the 1754 of a power of ten or more had the right sign. Within one oxidation state, the 2708 changes were off by 67% of their measured mean size, and 92% of the 1736 of a power of ten or more had the right sign. The check of ωB97M-V, whose marks were 2 powers of ten, 50% and 85%, was missed."], "members": [{"member": "fluoride, as F⁻", "note": "[MnF₂(H₂O)₄]⁺ + F⁻ ⇌ [MnF₃(H₂O)₃] + H₂O.", "ωB97M-V": 2.3, "PBE0-D3(BJ)": 2.4, "r²SCAN-D4": 1.7}, {"member": "peroxide, as HO₂⁻", "note": "[Mn(HO₂)₂(H₂O)₄]⁺ + HO₂⁻ ⇌ [Mn(HO₂)₂(H₂O₂)(OH)(H₂O)₂] + H₂O.", "ωB97M-V": 5.3, "PBE0-D3(BJ)": 5.3, "r²SCAN-D4": 4.8}], "agreement": {"margin": 0.5, "all methods": {"on_each_member's_sign": {"agree": 2, "disagree": 0}, "on_each_pair's_order": {"agree": 1, "disagree": 0}}, "PBE0-D3(BJ) against ωB97M-V": {"on_each_member's_sign": {"agree": 2, "disagree": 0}, "on_each_pair's_order": {"agree": 1, "disagree": 0}, "mean_difference": 0.05, "mean_absolute_difference_as_percent_of_the_mean_size": 1.3, "mean_absolute_difference_in_changes_between_members_as_percent_of_their_mean_size": 3.3}, "r²SCAN-D4 against ωB97M-V": {"on_each_member's_sign": {"agree": 2, "disagree": 0}, "on_each_pair's_order": {"agree": 1, "disagree": 0}, "mean_difference": -0.55, "mean_absolute_difference_as_percent_of_the_mean_size": 14.5, "mean_absolute_difference_in_changes_between_members_as_percent_of_their_mean_size": 3.3}}}, {"quantity": "log₁₀ K of binding, with no outer waters", "methods_and_checks": ["Single points in def2-TZVPD and SMD water, with any CCSD(T) in a local approximation (DLPNO) and near its basis limit, on B3LYP-D4's structures and vibrations of the lowest forms that a learned potential proposed, at 25 °C. Each species' form was chosen by ωB97M-V, allowing for outer waters, and so needn't be its lowest without them, or in another method. Against 553 binding constants that were measured, or follow from measured constants, ωB97M-V's values with no outer waters were 9.3 powers of ten off on average (185% of their mean size), with a mean error of +9.3. The other methods' average misses were: PBE0-D3(BJ) 10.0, r²SCAN-D4 10.1, LC-ωPBE-D3(BJ) 10.4, CCSD(T) 9.1 (on 188). Between like-charged cases that differ only in the ion or the ligand, the 2741 changes were off by 121% of their measured mean size, and 93% of the 1754 of a power of ten or more had the right sign. Within one oxidation state, the 2708 changes were off by 120% of their measured mean size, and 93% of the 1736 of a power of ten or more had the right sign. The check of ωB97M-V, whose marks were 2 powers of ten, 50% and 85%, was missed."], "members": [{"member": "fluoride, as F⁻", "note": "[MnF₂(H₂O)₄]⁺ + F⁻ ⇌ [MnF₃(H₂O)₃] + H₂O.", "ωB97M-V": 17.9, "PBE0-D3(BJ)": 18.1, "r²SCAN-D4": 19.1, "LC-ωPBE-D3(BJ)": 17.5}, {"member": "peroxide, as HO₂⁻", "note": "[Mn(HO₂)₂(H₂O)₄]⁺ + HO₂⁻ ⇌ [Mn(HO₂)₂(H₂O₂)(OH)(H₂O)₂] + H₂O.", "ωB97M-V": 13.5, "PBE0-D3(BJ)": 13.8, "r²SCAN-D4": 14.2, "LC-ωPBE-D3(BJ)": 13.8}], "agreement": {"margin": 0.5, "all methods": {"on_each_member's_sign": {"agree": 2, "disagree": 0}, "on_each_pair's_order": {"agree": 1, "disagree": 0}}, "PBE0-D3(BJ) against ωB97M-V": {"on_each_member's_sign": {"agree": 2, "disagree": 0}, "on_each_pair's_order": {"agree": 1, "disagree": 0}, "mean_difference": 0.25, "mean_absolute_difference_as_percent_of_the_mean_size": 1.6, "mean_absolute_difference_in_changes_between_members_as_percent_of_their_mean_size": 2.3}, "r²SCAN-D4 against ωB97M-V": {"on_each_member's_sign": {"agree": 2, "disagree": 0}, "on_each_pair's_order": {"agree": 1, "disagree": 0}, "mean_difference": 0.95, "mean_absolute_difference_as_percent_of_the_mean_size": 6.1, "mean_absolute_difference_in_changes_between_members_as_percent_of_their_mean_size": 11.4}, "LC-ωPBE-D3(BJ) against ωB97M-V": {"on_each_member's_sign": {"agree": 2, "disagree": 0}, "on_each_pair's_order": {"agree": 1, "disagree": 0}, "mean_difference": -0.05, "mean_absolute_difference_as_percent_of_the_mean_size": 2.2, "mean_absolute_difference_in_changes_between_members_as_percent_of_their_mean_size": 15.9}}}, {"quantity": "the product's shortest bond from the centre to that ligand, in Å", "methods_and_checks": ["B3LYP-D4 in C-PCM water, with no outer waters. Each species' form was chosen by ωB97M-V, allowing for outer waters, and so needn't be its lowest without them, or in another method."], "members": [{"member": "fluoride, as F⁻", "note": "In [MnF₃(H₂O)₃].", "B3LYP-D4": 1.825}, {"member": "peroxide, as HO₂⁻", "note": "In [Mn(HO₂)₂(H₂O₂)(OH)(H₂O)₂].", "B3LYP-D4": 1.895}]}]}